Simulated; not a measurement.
{"material": "amorphous Hf₇₈Si₂₂ oxide", "nominal_atomic_percent": {"Hf": 26.0, "O": 66.67, "Si": 7.33}, "how_its_cells_were_made": "The learned potential PET-MAD-S 1.6 cooled 6 melts of about 100 atoms (starting temperature 4200 to 4500 K) at 93 to 99 K/ps, with its pressure corrected to DFT's, to 45% of their starting temperature, and then to 300 K in a few ps. VASP, in r²SCAN+rVV10 without spin, then relaxed each glass's atoms and volume at 0 K. Springs kept the hot anions from pairing. So fast a quench leaves more disorder than a real glass has, and the composition may really crystallise or unmix.", "cell": "Number 1 of 6. One cell's values scatter about the glass's.", "atoms_in_the_cell": {"Hf": 26, "O": 66, "Si": 7}, "structure": {"method": "A learned potential's quench, last relaxed in r²SCAN+rVV10 by our DFT code.", "cubic_cell_side_angstrom": 10.746, "positions_angstrom": {"Hf": [[9.19, 0.97, 4.7], [0.4, 4.11, 5.61], [7.3, 2.54, 1.65], [10.63, 2.76, 2.59], [6.19, 10.03, 3.33], [10.62, 4.65, 0.08], [1.37, 7.24, 6.61], [5.35, 9.58, 9.42], [1.2, 9.98, 3.28], [10.43, 2.06, 8.02], [6.94, 10.41, 6.66], [4.55, 2.27, 8.01], [8.25, 7.37, 5.53], [10.57, 7.87, 0.24], [2.38, 10.44, 8.45], [10.05, 9.55, 7.72], [2.04, 4.43, 8.21], [6.58, 7.46, 0.81], [3.09, 7.02, 9.8], [7.67, 3.7, 7.08], [1.37, 5.94, 2.94], [4.66, 8.34, 5.71], [6.14, 2.32, 4.65], [8.24, 7.04, 8.77], [3.23, 3.97, 0.53], [3.54, 8.11, 2.0]], "O": [[8.96, 0.33, 6.68], [4.84, 10.51, 5.12], [1.6, 5.86, 4.98], [0.54, 5.42, 7.22], [8.02, 2.75, 5.34], [9.35, 7.61, 3.84], [1.01, 1.0, 2.01], [10.72, 4.52, 3.6], [6.12, 1.65, 6.86], [2.75, 8.49, 5.89], [6.02, 3.76, 8.63], [4.66, 8.43, 3.61], [4.55, 7.88, 0.21], [1.79, 7.98, 0.22], [0.39, 3.33, 9.37], [8.05, 5.83, 7.14], [3.27, 3.15, 9.38], [3.54, 8.86, 8.95], [2.71, 6.4, 7.96], [4.13, 2.25, 4.86], [5.41, 9.3, 7.41], [4.43, 0.64, 9.2], [6.53, 3.84, 3.21], [3.71, 4.16, 6.91], [2.34, 0.26, 4.49], [3.32, 0.89, 6.95], [4.57, 5.26, 4.32], [6.09, 1.3, 2.73], [5.79, 3.6, 0.54], [7.07, 10.74, 8.77], [3.07, 5.97, 1.84], [7.14, 6.1, 4.46], [0.05, 6.25, 1.44], [9.79, 6.17, 9.82], [1.38, 2.94, 6.93], [8.07, 8.59, 7.3], [4.46, 5.39, 10.12], [6.8, 8.79, 5.13], [8.14, 9.82, 2.98], [5.87, 6.19, 2.15], [8.51, 7.77, 1.3], [6.02, 4.08, 5.94], [10.41, 10.18, 4.41], [6.79, 8.14, 9.64], [10.22, 7.91, 6.36], [6.02, 9.28, 1.46], [0.71, 0.38, 7.52], [7.18, 0.51, 4.79], [10.47, 9.15, 1.86], [2.92, 10.11, 1.75], [8.84, 1.8, 2.85], [9.68, 3.55, 6.85], [1.15, 8.75, 8.15], [1.33, 3.87, 1.49], [3.28, 2.05, 1.12], [8.34, 2.42, 8.61], [1.81, 7.99, 3.11], [7.1, 5.72, 10.12], [9.65, 0.47, 9.28], [1.86, 0.37, 10.25], [9.29, 3.57, 1.12], [1.88, 5.26, 10.16], [5.0, 6.54, 6.51], [7.6, 1.28, 0.19], [9.52, 8.57, 9.41], [0.04, 2.24, 4.58]], "Si": [[9.1, 8.61, 2.62], [3.57, 0.81, 5.32], [8.13, 1.01, 9.46], [5.9, 4.62, 10.02], [2.34, 0.75, 1.01], [6.05, 5.38, 3.54], [4.72, 5.05, 5.97]]}}, "density": {"method": "The volume that VASP's r²SCAN+rVV10 gave after the learned potential's quench.", "known_error": "It was 4% from the measured density (root mean square) in 45 oxide glasses and dense films.", "g_per_cm3": 7.89}, "thermal_conductivity": {"method": "Calculated by the harmonic theory of Allen and Feldman, in r²SCAN+rVV10 without spin, by our plane-wave PAW DFT code. That relaxed the cell's atoms again at its volume, to 0.003 eV/Å, and found its force constants by perturbation theory, at 500 eV and Γ. They were interpolated to 4×4×4 wavevectors, with the long-ranged forces of the Born charges. A mode's diffusivity sums its couplings to the others by the heat flux, and we gave that sum's delta function a Gaussian's standard deviation of 1.2 meV, which is four spacings of the lower half of the modes. The modes have Bose–Einstein statistics, and the structure is frozen at every temperature. Anharmonicity, the long free paths of sound waves, any electrons' heat and a film's interfaces are left out.", "known_error": "It usually reads low, and it failed its check on films. For about 55 bulk oxide glasses at room temperature, it gave a median 0.8 of the measured value, and 0.65 to 1.1 for eight in ten. About a quarter of those were measured as diffusivities, which we multiplied by our own heat capacities. For 19 oxide and nitride films the median was 0.8 too, but that range was 0.5 to 1.6, and it predicted the changes between one laboratory's films no better than assuming none. In–Zn and In–Ga–Zn oxides read 0.45 to 0.75, and no oxide of Hf or Zr could be checked. Other temperatures are nearly unchecked, and the cold values can be much lower still, as Si₃N₄'s was at 100 K.", "cautions": ["Some of these results are doubtful; see the notes after them."], "at_300_k_w_per_m_k": 0.73, "along_x_y_and_z_at_300_k_w_per_m_k": [0.722, 0.699, 0.771], "by_temperature_w_per_m_k": {"100 K": 0.373, "150 K": 0.502, "200 K": 0.602, "250 K": 0.676, "300 K": 0.73, "400 K": 0.8, "500 K": 0.84, "600 K": 0.865}, "notes_on_the_results": {"cautions": ["In this cell, some interpolated modes away from Γ are imaginary, and are left out.", "In this cell, halving or doubling the Gaussian changes the value at 100 K by 19%."]}}, "dielectric_response": {"method": "Perturbation theory in r²SCAN+rVV10 by our DFT code, on a shifted 2×2×2 mesh, with the ions' part from the harmonic modes at Γ. One soft mode can dominate that part in a cell.", "known_error": "These weren't themselves checked against measurements. In 356 oxide cells both constants were a median 2% above those of a method in VASP, whose static constant erred by about 25% against measured oxides. That one was 1.6 to 1.8 times too high for five of nine films with much La or Zr, and only 0.4 to 0.6 of the four highest measured constants, those of Nb₂O₅, SrTa₂O₆, LaLuO₃ and a bismuth borate.", "electronic_dielectric_constant": 3.87, "static_dielectric_constant": 15.9, "mean_born_charges_e": {"Hf": 4.89, "O": -2.31, "Si": 3.62}}, "run_times": ["r²SCAN+rVV10 relaxation, perturbation theory with a field and Allen–Feldman sums in our DFT code (99 atoms): 833 s on 16 vCPUs (AMD EPYC)."]}